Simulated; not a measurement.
{"formula": "Mg4SnGe", "space_group": "R-3m", "property": "spin–orbit splittings at the band edges", "method": {"name": "r²SCAN with spin–orbit coupling", "program": "dft", "known_error": "In our tests on 11 semiconductors with no atom heavier than tellurium, r²SCAN's split-off energies were typically 5% under the measured ones (in Carrier and Wei, arXiv:cond-mat/0403409), while its gaps are usually too narrow, and its spin splittings have had only one test against measurement (Sakano et al., arXiv:1205.3005)."}, "notes": ["The bands, and so the gap, were made self-consistent with spin–orbit coupling, with no atom moved.", "The crystal has an inversion, which with time reversal keeps every level twofold, so no band's spins are split.", "Coordinates of k are in the reciprocal axes of the conventional cell.", "The remaining notes are on the crystal's structure and ground state.", "With spin–orbit coupling a gap in r²SCAN is usually too narrow, so it needn't be nearer the real one than the gap without."], "caution": "The crystal's structure or ground state is in some doubt; see the notes after the results.", "structure": {"cell": {"a": 4.647, "c": 22.73}, "sites": [["Mg", "6c", 0, 0, 0.1279], ["Mg", "6c", 0, 0, 0.3785], ["Sn", "3a", 0, 0, 0], ["Ge", "3b", 0, 0, 0.5]], "relaxed_in": "r²SCAN", "starting_structure": "a calculated one from the Alexandria database"}, "values": {"r²SCAN_gap_without_the_coupling_eV": 0.2, "r²SCAN_gap_with_the_coupling_eV": 0.07, "valence_top_at": "Γ", "conduction_bottom_at": "zone-boundary point k = (0, 0.5, 1)", "valence_split_off_energy_eV": 0.38, "valence_spin_splitting_meV": 0, "valence_spin_splitting_coefficient_α_eV_Å": 0, "conduction_spin_splitting_meV": 0, "conduction_spin_splitting_coefficient_α_eV_Å": 0}, "ground_state": {"method": "r²SCAN", "program": "dft", "energy_above_hull_meV_per_atom": 18, "magnetic_order": "none"}, "notes_on_the_results": {"notes": ["Without the coupling, the valence edge at Γ has three levels within 157 meV. With it, the second pair of levels there lies 121 meV lower than the first, and the third 463 meV lower. That fits one threefold level which the crystal field has split, with a split-off energy of 380 meV, though the levels' orbitals weren't examined.", "Without the coupling, the conduction edge isn't a threefold level that lies clear of the other bands, so it gets no split-off energy.", "The remaining notes are on the crystal's structure and ground state.", "In r²SCAN, a gap as narrow as this crystal's is often half the real one, or less."]}, "run_times": {"this_property": ["r²SCAN+SOC single point with band energies (6 atoms, 108 k-points, with a search for the band edges over many further k-points): 5 s on 16 vCPUs (AMD EPYC)."]}}